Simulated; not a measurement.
{"formula": "VFePdPt", "space_group": "I-4m2", "property": "relaxed structure and formation energy", "method": {"name": "r²SCAN", "program": "dft", "known_error": "On magnetic metals in our tests, it missed measured formation enthalpies by 0.08 eV per atom and volumes by 2% on average. Its competing phases and elements may have used any of our builds. Put on one zero, their energies agreed within 0.13 meV per atom in nine of ten, but about one magnetic run in fifty ended in another state."}, "notes": ["A learned potential took the relaxation's first steps, and DFT finished it. No distortion of lower symmetry was looked for, except any that an order of spins or orbitals brings, so the crystal may be unstable against one.", "The values with spin–orbit coupling rest on a further run, with no atom moved and the spins started along c. All the others leave it out.", "The hull is built from a list of measured and predicted phases of these elements, in the same method. Most of those were relaxed by a learned potential and then loosely by DFT, which in a few left the potential's cell as it was.", "In our tests the cohesive energies of 22 transition metals missed by 0.4 eV per atom on average, and a compound carries its elements' errors in proportion.", "The states at the Fermi level are averaged over about 0.1 eV.", "Our list of phases has no other structure of this formula, so none was compared.", "r²SCAN puts the magnetic metals Cr, Fe and Co too low in energy beside many of their compounds, so one that has been made can seem unstable, most of all where that element is among its competing phases. In our tests, the formation energies of CoSb, Co₂P, Zr₂Co, HfCo₂, FeGe, FeSi and Cr₃Si lay about 0.1 to 0.2 eV per atom above measured ones, but those of Pt's alloys with Cr or Fe (CrPt₃, FePt, FePt₃ and Fe₃Pt) lay about as far below.", "r²SCAN can give a metal moments that are too large, or that the real one lacks, and can choose the wrong order."], "values": {"formation_energy_eV_per_atom": -0.346, "energy_above_hull_meV_per_atom": 62, "cohesive_energy_eV_per_atom": 5.13, "band_gap_eV": 0.0, "states_at_fermi_level_per_eV_per_atom": 0.63, "unenhanced_sommerfeld_coefficient_mJ_per_K2_per_mol_of_atoms": 1.49, "density_g_per_cm3": 12.05, "volume_Å3_per_atom": 14.07, "magnetic_order": "ferrimagnetic", "kind_of_order_is_decided_in_this_method": true, "net_moment_μB_per_formula_unit": 1.19, "formation_energy_with_spin_orbit_eV_per_atom": -0.341, "band_gap_with_spin_orbit_eV": 0.0, "states_at_fermi_level_with_spin_orbit_per_eV_per_atom": 0.67, "dimensions_of_bonding": 3, "is_polar": false, "nearest_neighbours_Å": {"Fe–Pt": 2.69, "V–Pd": 2.69}, "neighbours": {"V": "4 Pd at 2.69 Å, 4 Fe at 2.72 Å and 4 Pt at 2.72 Å [cuboctahedron]", "Fe": "4 Pt at 2.69 Å, 4 V at 2.72 Å and 4 Pd at 2.72 Å [cuboctahedron]", "Pd": "4 V at 2.69 Å, 4 Fe at 2.72 Å and 4 Pt at 2.72 Å [cuboctahedron]", "Pt": "4 Fe at 2.69 Å, 4 V at 2.72 Å and 4 Pd at 2.72 Å [cuboctahedron]"}, "shortest_distances_of_other_pairs_Å": {"V–V": 3.81, "Fe–Fe": 3.81, "Pd–Pd": 3.81, "Pt–Pt": 3.81}, "lowest_mixture_of_other_formulas": [{"formula": "VFe2Pd6", "space_group": "Fmmm", "share_of_atoms": 0.375, "formation_energy_eV_per_atom": -0.229, "structure_is_from": "Alexandria"}, {"formula": "VPt", "space_group": "Pmma", "share_of_atoms": 0.369, "formation_energy_eV_per_atom": -0.678, "structure_is_from": "the Materials Project"}, {"formula": "Fe8Pt", "space_group": "R-3", "share_of_atoms": 0.161, "formation_energy_eV_per_atom": -0.118, "structure_is_from": "our own calculations"}, {"formula": "VFePt2", "space_group": "Pmmn", "share_of_atoms": 0.095, "formation_energy_eV_per_atom": -0.55, "structure_is_by_analogy": true}], "energy_above_that_mixture_meV_per_atom": 62}, "structure": {"cell": {"a": 3.81, "c": 7.756}, "sites": [["V", "2a", 0, 0, 0], ["Fe", "2c", 0, 0.5, 0.25], ["Pd", "2b", 0, 0, 0.5], ["Pt", "2d", 0, 0.5, 0.75]], "relaxed_in": "r²SCAN", "before_relaxation": {"source": "a calculated one from the Alexandria database", "space_group": "I-4m2", "cell": {"a": 3.827, "c": 7.701}, "sites": [["V", "2a", 0, 0, 0], ["Fe", "2c", 0, 0.5, 0.25], ["Pd", "2b", 0, 0, 0.5], ["Pt", "2d", 0, 0.5, 0.75]]}}, "notes_on_the_results": {"notes": ["The formation energy is relative to bcc V, ferromagnetic bcc Fe, fcc Pd (ferromagnetic in r²SCAN, unlike the real metal; the moments lower that metal by about 10 meV per Pd atom) and fcc Pt."]}, "run_times": {"relaxation_and_ground_state": ["The learned potential PET-OMat, first guess at the structure, which DFT may not use (4 atoms): 8 s on 4 vCPUs (AMD EPYC).", "r²SCAN single point (4 atoms, 147 k-points, spin-polarised): 51 s on 4 vCPUs (AMD EPYC).", "r²SCAN relaxation (4 atoms, 800 k-points, spin-polarised, 7 steps): 24 s on 4 vCPUs (AMD EPYC).", "r²SCAN relaxation, 4 runs (spin-polarised): from 15 s (8 atoms, 336 k-points, 3 steps) to 41 s (8 atoms, 384 k-points, 8 steps) on 16 vCPUs (AMD EPYC), summing to 1.9 min.", "r²SCAN single point, 7 runs (light settings): from 8 s (4 atoms, 600 k-points) to 33 s (8 atoms, 300 k-points, spin-polarised) on 4 vCPUs (AMD EPYC), summing to 2.0 min.", "r²SCAN single point, 4 runs (spin-polarised): from 15 s (8 atoms, 770 k-points) to 26 s (16 atoms, 150 k-points, light settings) on 16 vCPUs (AMD EPYC), summing to 77 s.", "r²SCAN single point with band energies (4 atoms, 3,888 k-points, bands at 301 k-points, spin-polarised): 18 s on 16 vCPUs (AMD EPYC).", "r²SCAN single point with density of states (4 atoms, 15×15×15 k-mesh, spin-polarised): 16 s on 16 vCPUs (AMD EPYC).", "r²SCAN+SOC single point with density of states (4 atoms, 15×15×15 k-mesh): 40 s on 16 vCPUs (AMD EPYC).", "Together these used 85 vCPU-minutes."]}}